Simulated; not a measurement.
{"formula": "Cu3Te2", "space_group": "P-42_1m", "property": "relaxed structure and formation energy", "method": {"name": "r²SCAN", "program": "dft", "known_error": "On compounds other than oxides and halides in our tests, it missed measured formation enthalpies by 0.06 eV per atom and volumes by 1.6% on average. Its competing phases and elements may have used any of our builds. Put on one zero, their energies agreed within 0.13 meV per atom in nine of ten, but about one magnetic run in fifty ended in another state."}, "notes": ["A learned potential took the relaxation's first steps, and DFT finished it. No distortion of lower symmetry was looked for, except any that an order of spins or orbitals brings, so the crystal may be unstable against one.", "The values with spin–orbit coupling rest on a further run, with no atom moved. All the others leave it out.", "The hull is built from a list of measured and predicted phases of these elements, in the same method. Most of those were relaxed by a learned potential and then loosely by DFT, which in a few left the potential's cell as it was.", "In our tests the cohesive energies of 22 transition metals missed by 0.4 eV per atom on average, and a compound carries its elements' errors in proportion.", "The states at the Fermi level are averaged over about 0.1 eV.", "A label such as Cu1 counts that element's sites, in the structure's order.", "The formation energy is relative to fcc Cu and trigonal Te."], "caution": "Some of these results are doubtful; see the notes after them.", "values": {"formation_energy_eV_per_atom": -0.072, "energy_above_hull_meV_per_atom": 12, "cohesive_energy_eV_per_atom": 3.32, "band_gap_eV": 0.0, "states_at_fermi_level_per_eV_per_atom": 0.78, "unenhanced_sommerfeld_coefficient_mJ_per_K2_per_mol_of_atoms": 1.84, "density_g_per_cm3": 7.25, "volume_Å3_per_atom": 20.43, "magnetic_order": "none", "formation_energy_with_spin_orbit_eV_per_atom": -0.068, "band_gap_with_spin_orbit_eV": 0.0, "states_at_fermi_level_with_spin_orbit_per_eV_per_atom": 0.72, "dimensions_of_bonding": 3, "is_polar": false, "nearest_neighbours_Å": {"Cu–Te": 2.59}, "neighbours": {"Cu1": "4 Te at 2.67 Å and 4 Cu at 2.73 Å [CuTe₄ tetrahedron, angles 104 to 121°]", "Cu2": "4 Te (2 at 2.59, 1 at 2.61 and 1 at 2.63 Å) and 3 Cu (1 at 2.64 and 2 at 2.73 Å) [CuTe₄ tetrahedron, angles 97 to 130°]", "Te": "6 Cu at 2.59 to 2.67 Å"}, "lowest_mixture_of_other_formulas": [{"formula": "Cu7Te4", "space_group": "P-3m1", "share_of_atoms": 0.733, "formation_energy_eV_per_atom": -0.081, "structure_is_from": "OQMD"}, {"formula": "CuTe", "space_group": "C2/m", "share_of_atoms": 0.267, "formation_energy_eV_per_atom": -0.091, "structure_is_from": "our own calculations"}], "energy_above_that_mixture_meV_per_atom": 12}, "structure": {"cell": {"a": 6.559, "c": 4.749}, "sites": [["Cu", "2a", 0, 0, 0], ["Cu", "4e", 0.1424, 0.6424, 0.2188], ["Te", "4e", 0.2614, 0.7614, 0.7208]], "relaxed_in": "r²SCAN", "before_relaxation": {"source": "a calculated one from the Alexandria database", "space_group": "P-42_1m", "cell": {"a": 6.603, "c": 4.788}, "sites": [["Cu", "2a", 0, 0, 0], ["Cu", "4e", 0.1429, 0.6429, 0.2172], ["Te", "4e", 0.2614, 0.7614, 0.7186]]}}, "notes_on_the_results": {"notes": ["In a separate calculation of its elastic constants at 0 K, a strain lowered the structure's energy, so it came out mechanically unstable. These values are for it undistorted.", "Through its 4 Te, Cu1 shares edges with 4 Cu, and corners with 12 Cu (Cu–Te–Cu 115 to 120°). Through its 4 Te, Cu2 shares edges with 3 Cu, and corners with 14 Cu (Cu–Te–Cu 105 to 130°).", "The CuTe in the mixture lies 12 meV per atom below a measured form, which is in space group Pmmn (COD 1526237).", "An estimate puts this formula's other structure higher. It rests on a stored DFT result in the DFT code's r²SCAN+rVV10, shifted by a fit to the scale of the DFT code's r²SCAN. Only the shift depends on a structure that a learned potential relaxed. The nearest is in space group P4mm, and is estimated to lie about 25 meV per atom higher.", "The relaxed crystal is itself among the listed phases, one built by analogy with a form of Cu₃Se₂.", "No lower state came from starting with parallel or opposed spins. The first, coarse run had moments, which died in the relaxation."]}, "run_times": {"relaxation_and_ground_state": ["The learned potential PET-MAD, first guess at the structure, which DFT may not use (10 atoms): 13 s on 4 vCPUs (AMD EPYC).", "r²SCAN single point, 8 runs (10 atoms): from 12 s (160 k-points, light settings) to 27 s (160 k-points, spin-polarised, light settings) on 4 vCPUs (AMD EPYC), summing to 2.8 min.", "r²SCAN single point, 4 runs (spin-polarised, light settings): from 13 s to 22 s (both of those: 10 atoms, 160 k-points) on 16 vCPUs (AMD EPYC), summing to 69 s.", "r²SCAN relaxation, 3 runs (10 atoms): from 16 s (432 k-points, 5 steps) to 25 s (180 k-points, spin-polarised, 6 steps) on 16 vCPUs (AMD EPYC), summing to 65 s.", "r²SCAN single point with band energies (10 atoms, 216 k-points, bands at 128 k-points): 18 s on 16 vCPUs (AMD EPYC).", "r²SCAN single point with density of states (10 atoms, 108 k-points, 864-point k-mesh for the density of states): 28 s on 4 vCPUs (AMD EPYC).", "r²SCAN+SOC single point with density of states (10 atoms, 108 k-points, 864-point k-mesh for the density of states): 33 s on 16 vCPUs (AMD EPYC).", "Together these used 63 vCPU-minutes."]}}